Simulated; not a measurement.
{"formula": "BaRhIrGa2", "space_group": "I-4m2", "property": "relaxed structure and formation energy", "method": {"name": "r²SCAN", "program": "our DFT code", "known_error": "On alloys and other crystals with few anions or none in our tests, it missed measured formation enthalpies by 0.05 eV per atom and volumes by 1.5% on average. Its competing phases and elements may have used any of our builds. Put on one zero, their energies agreed within 0.13 meV per atom in nine of ten, but about one magnetic run in fifty ended in another state."}, "notes": ["A learned potential took the relaxation's first steps, and DFT finished it. No distortion of lower symmetry was looked for, except any that an order of spins or orbitals brings, so the crystal may be unstable against one.", "The values with spin–orbit coupling rest on a further run, with no atom moved. All the others leave it out. In our tests on six compounds, our DFT code and VASP differed by 0.01 eV per atom on average in the coupling's effect on the formation energy.", "The hull is built from a list of measured and predicted phases of these elements, in the same method. Most of those were relaxed by a learned potential and then loosely by DFT, which in a few left the potential's cell as it was.", "In our tests the cohesive energies of 22 transition metals missed by 0.4 eV per atom on average, and a compound carries its elements' errors in proportion.", "The states at the Fermi level are averaged over about 0.1 eV.", "The formation energy is relative to bcc Ba, fcc Rh, fcc Ir and α-Ga.", "Our list of phases has no other structure of this formula, so none was compared."], "structure": {"cell": {"a": 4.415, "c": 10.604}, "sites": [["Ba", "2a", 0, 0, 0], ["Rh", "2c", 0, 0.5, 0.25], ["Ir", "2d", 0, 0.5, 0.75], ["Ga", "4e", 0, 0, 0.3553]], "relaxed_in": "r²SCAN", "before_relaxation": {"source": "a calculated one from the Open Quantum Materials Database", "space_group": "I-4m2", "cell": {"a": 4.447, "c": 10.63}, "sites": [["Ba", "2a", 0, 0, 0], ["Rh", "2c", 0, 0.5, 0.25], ["Ir", "2d", 0, 0.5, 0.75], ["Ga", "4e", 0, 0, 0.3581]]}}, "values": {"formation_energy_eV_per_atom": -0.65, "energy_above_hull_meV_per_atom": 48, "cohesive_energy_eV_per_atom": 4.71, "band_gap_eV": 0.0, "states_at_fermi_level_per_eV_per_atom": 0.24, "unenhanced_sommerfeld_coefficient_mJ_per_K2_per_mol_of_atoms": 0.56, "density_g_per_cm3": 9.19, "volume_Å3_per_atom": 20.67, "magnetic_order": "none", "formation_energy_with_spin_orbit_eV_per_atom": -0.639, "band_gap_with_spin_orbit_eV": 0.0, "states_at_fermi_level_with_spin_orbit_per_eV_per_atom": 0.27, "dimensions_of_bonding": 3, "is_polar": false, "nearest_neighbours_Å": {"Ir–Ga": 2.47, "Rh–Ga": 2.47, "Ba–Rh": 3.45}, "neighbours": {"Ba": "4 Rh at 3.45 Å, 4 Ir at 3.45 Å and 8 Ga at 3.48 Å", "Rh": "4 Ga at 2.47 Å, 4 Ir at 3.12 Å and 4 Ba at 3.45 Å", "Ir": "4 Ga at 2.47 Å, 4 Rh at 3.12 Å and 4 Ba at 3.45 Å", "Ga": "2 Rh at 2.47 Å, 2 Ir at 2.47 Å, 1 Ga at 3.07 Å and 4 Ba at 3.48 Å"}, "lowest_mixture_of_other_formulas": [{"formula": "BaIr2Ga2", "space_group": "Fddd", "share_of_atoms": 0.5, "formation_energy_eV_per_atom": -0.648, "structure_is_from": "OQMD"}, {"formula": "BaRh2Ga2", "space_group": "Fddd", "share_of_atoms": 0.5, "formation_energy_eV_per_atom": -0.747, "structure_is_by_analogy": true}], "energy_above_that_mixture_meV_per_atom": 48}, "notes_on_the_results": {"notes": ["No lower state came from starting with parallel or opposed spins.", "Its electrons could fill whole bands, but these overlap the next by at least 0.78 eV."]}, "run_times": {"relaxation_and_ground_state": ["The learned potential PET-MAD, first guess at the structure, which DFT may not use (5 atoms): 16 s on 4 vCPUs (AMD EPYC).", "Our DFT code, r²SCAN single point, 11 runs: from 8 s (5 atoms, 400 k-points, light settings) to 40 s (10 atoms, 216 k-points, spin-polarised, light settings) on 4 vCPUs (AMD EPYC), summing to 3.1 min.", "Our DFT code, r²SCAN single point (10 atoms, 256 k-points, spin-polarised, light settings): 20 s on 16 vCPUs (AMD EPYC).", "Our DFT code, r²SCAN relaxation (5 atoms, 400 k-points, 6 steps): 16 s on 4 vCPUs (AMD EPYC).", "Our DFT code, r²SCAN single point with band energies (5 atoms, 512 k-points, bands at 199 k-points): 26 s on 4 vCPUs (AMD EPYC).", "Our DFT code, r²SCAN single point with density of states (5 atoms, 243 k-points, 1,944-point k-mesh for the density of states): 18 s on 4 vCPUs (AMD EPYC).", "Our DFT code, r²SCAN+SOC single point with density of states (5 atoms, 243 k-points, 1,944-point k-mesh for the density of states): 21 s on 16 vCPUs (AMD EPYC).", "Together these used 28 vCPU-minutes."]}}